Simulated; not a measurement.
{"film": "amorphous Ga–Zn oxide (Ga:Zn = 1:1)", "defect": "one F in place of an O", "series": "F atoms in place of O in amorphous Ga–Zn oxide (Ga:Zn = 1:1), from site to site", "method": "Plane-wave PAW DFT in our DFT code, at the one k-point (¼, ¼, ¼) and at the film's own fixed lattice. r²SCAN found the structures, with the middle of a smooth cutoff at 330 eV in the searches and then at 540 eV. HSE06, DD-PBE0 and HISS are single points at those structures, at 510 eV. DD-PBE0 has 1/ε∞ = 0.306 of exact exchange, by the film's calculated ε∞, and HISS is a double range-separated hybrid. An even number of electrons was relaxed without spin, and then tested for a lower magnetic state in r²SCAN, but not in the hybrids. \"HSE06, relaxed\" is no single point, but has each structure converged again in HSE06. At each charge DFT relaxed starting structures about the site. Where a first round of those gave a form of the wanted sort, with an even number of electrons, a learned potential proposed more. The lowest form of that sort was taken, which needn't be the lowest in the cell. Where hops were searched, it then settled, step by step, into any lower minimum that it reaches with its charge kept, either over less than 0.2 eV or, if that minimum is no hop away, by a way no higher than its lowest hop. The film wasn't annealed about it. At +1 it's the ion F⁻ at the chosen O's site, or within 2.5 Å of it. At −1, r²SCAN searched for a form that traps two further electrons on metals, of which one lies within 4.2 Å of that site or of the ion. Where there is none, or the level (+1/−1) lies over the conduction edge, it's a shallow donor as far as this search shows, and any such trap is at most metastable. Its starts had the ion at or beside its site, so that form and level are for an ion that has had no time to diffuse away. Parting into a neutral vacancy and a distant ion is often lower, and is estimated apart, where both were calculated. That adds the vacancy's formation energy to that of the added ion that is its cell's lowest in r²SCAN, with no interaction or barrier. Charge 0 wasn't searched, since all three traps of one electron that we tested gave it to the band in a larger cell. A formation energy has the Fermi level at the same method's conduction edge, counts F from ½F₂ and O from ½O₂ at rest, and has Kumagai and Oba's correction for a charge's images. A level (q/q′) is the Fermi level at which those charges' lowest forms tie. Unless they say otherwise, levels are counted from the same method's conduction edge in the perfect cell, with its atoms at rest, so a positive one is in the band. The valence edge is that cell's highest filled level, and a level under it means that the holes would rather be in the band. Two charges' forms may lie at different places, and what is calculated from both then includes the energy of that move. The edges are from a 2×2×2 mesh through Γ. Electrons that spread over more than a quarter of the atoms are the band's, and give no value. Atoms' charges and spins, lengths and harmonic wavenumbers are r²SCAN's, the last with all but the defect's own atoms held. A free energy adds the ideal gases, those atoms' modes and an O₂'s spin states, less the chosen O's three modes for each O of the film that those atoms include or replace, and no other change in the film's vibrations or edges. To see whether the glass itself had relaxed, each of r²SCAN's forms was undone and relaxed, which can miss a gain. A form one hop away wasn't, and may include one. It's the end of a hop that was recorded, and others may end lower. In, Ga and Zn count as bonded to O, F or N within 2.65, 2.35 and 2.5 Å, and to Cl within 0.35 more. Two anions are bonded within 2.1 Å, or 2.3 with Cl. A metal's count of O leaves out an added O₂. Its bond to O is broken or made if it passes that length by 0.15 Å on both sides. Coordinates are in Å from the middle of the defect's anions, or from the O that has most of a lone hole, as are a form's distances to the chosen site and to other forms. The film's change leaves out any atom that is added or taken out, with its bonds.", "film's_making": "The film is modelled by 8 cubic, periodic and stoichiometric cells of 162 atoms, with no surface and no hydrogen of their own. A learned potential cooled each from a melt, at 10 K/ps from 1,900 to 700 K, at no pressure. r²SCAN relaxed the cells to zero pressure, though a cube keeps a shear stress of about 1 GPa, and aged them: it put a vacancy (neutral, and +2) or a proton at each O, or a hydride beside each metal atom, relaxed, undid that and relaxed again, and kept any form that was over 0.04 eV lower with no O–O or metal–metal bond. A wider search can still find lower ones. A sputtered or ALD film isn't made so, and its structure may differ.", "known_errors": "At 30 sites of ten such defects in three compositions, r²SCAN's search was repeated with up to twice the starts and other random shakes. Of their 55 forms, 51 kept their energy within 0.05 eV. The other four differed by 0.3 to 0.5 eV (20 to 35% of r²SCAN's mean gap), two each way, so a search can miss a lower form. The two that fell were among the five traps beside F or Cl, so the level (+1/−1) may well be too high, there by 0.15 eV. In cells four times as large, relaxed again in r²SCAN at the lower cutoff and with no new search, 55 formation energies moved by 0.13 eV, and 39 levels by 0.12 (root mean squares; both about 9% of that gap). Those of charged added O, of two holes and of two trapped electrons moved by up to 0.5. At the same structures, 16 r²SCAN levels differed in VASP by 0.04 eV, and 47 formation energies by 0.08 (root mean squares; 3 and 6% of that gap). From each method's conduction edge, 27 two-electron levels of added O, and of N, F or Cl in an O's place, lay on average 0.60 eV higher in r²SCAN than in the RPA with G₀W₀'s edge, and 0.42 higher in HSE06 (20 and 14% of G₀W₀'s gap). DD-PBE0's and HISS's differed from the RPA's by 2 and 4% of it (root mean squares).", "lab_check": "No energy or level of this defect in an amorphous film was compared with a measurement, so those and their trends with composition are unchecked. In crystals, the enthalpies of making ZnF₂ and GaF₃ from their metals' oxides and F₂, with O₂ given off, were compared with measured ones, at 298 K and with r²SCAN's harmonic modes. HSE06's were 2.5% off (0.05 eV for each F; a root mean square), within our bar of 0.2 eV, r²SCAN's and DD-PBE0's 3%, and HISS's 6%. In crystalline In₂O₃ and ZnO, r²SCAN's search found no form that traps further electrons. That agrees with measured films of In₂O₃ and (Mg,Zn)O, in which F is a shallow donor, though most of their F gives no carrier. HSE06's gap of amorphous InGaZnO₄ is 21% under measured ones, and DD-PBE0's and HISS's are 8 to 9% over.", "cell": {"atoms": "Ga36 Zn36 O90", "side_Å": 12.65, "film's_density_g/cm³": 5.17}, "site": "cell 8, site 152 (Ga2Zn), an O that was chosen at random, apart from its cell's others", "that_O_in_the_perfect_film": {"its_metals_(and_how_many_O_each_has)": "Ga at 1.84 Å (4 O), Ga at 1.86 Å (4 O), Zn at 1.94 Å (4 O)", "Bader_charge_e": -1.32, "electron's_potential_energy_over_the_mean_at_O_eV": 0.06, "atoms_within_3.5_Å_of_it_xyz": "O 0.00 0.00 0.00; Ga -1.59 0.90 0.18; Ga 0.68 -0.45 -1.67; Zn 1.25 -0.47 1.41; O 2.58 0.74 0.80; O 1.65 -1.93 -1.31; O -1.89 1.64 -1.47; O -2.81 -0.30 0.74; O 1.72 1.00 -2.22; Zn 2.17 1.99 -0.59; O -1.56 2.20 1.48; O -0.55 -0.86 -2.98; O 1.59 -2.54 1.38; O 0.58 3.22 -0.39; O -0.81 -3.09 -0.89; Zn -2.16 0.10 -2.56; Ga 0.88 -3.34 -0.22"}, "cell's_gap_eV": {"r²SCAN": 1.34, "HSE06": 2.56, "DD-PBE0": 3.82, "HISS": 3.46, "HSE06, relaxed": 2.6}, "calculated_static_permittivity_in_the_correction": 10.8, "charges": [{"charge": "+1", "starting_structures": "26", "it_is": "a fluoride ion", "its_anions": [{"atom": "F", "its_metals_(and_how_many_O_each_has)": "Ga at 1.83 Å (3 O), Zn at 1.98 Å (3 O)", "Bader_charge_e": -0.77}], "from_the_chosen_site_Å": 1.18, "film's_change": {"furthest_move": "Zn by 1.32 Å", "move_over_0.5_Å": "2 Zn and 2 O", "bonds_broken": "2 Zn–O", "bonds_made": "1 Ga–O and 2 Zn–O"}, "atoms_within_3.5_Å_xyz": "F 0.00 0.00 0.00; Ga -1.39 0.98 -0.67; Zn 1.38 0.91 1.09; O -0.77 1.15 -2.40; O 1.18 -0.40 2.53; O -2.83 -0.02 -0.52; O 2.68 1.11 -0.28; O -1.47 2.53 0.23; O 1.75 -2.44 0.30; Ga 0.69 -0.05 -2.98; O 1.67 -1.38 -2.33; Ga 1.21 -2.23 2.01; Ga 0.95 -2.89 -1.31; O 1.03 2.84 1.52; O -0.74 -2.66 -2.00", "its_own_atoms'_wavenumbers_cm⁻¹": [527, 292, 153], "formation_energy_eV": {"r²SCAN": -0.29, "HSE06": 0.05, "DD-PBE0": 0.55, "HISS": 0.41, "HSE06, relaxed": 0.07}, "of_which_the_images'_correction_in_r²SCAN_eV": 0.15, "to_add_for_a_free_energy_eV": {"against": "1 bar of F₂ and 0.2 bar of O₂", "100 °C": -0.07}}, {"charge": "−1", "starting_structures": "46, of which 23 shared their charge with a band, or had no bond to hold it", "it_is": "a fluoride ion, with two electrons trapped near it", "its_anions": [{"atom": "F", "its_metals_(and_how_many_O_each_has)": "Ga at 2.06 Å (4 O), Ga at 2.23 Å (5 O), Ga at 2.29 Å (3 O)", "Bader_charge_e": -0.83}], "trapped_electrons": {"of_the_highest_filled_level": "Ga with 3 O has 24% (and gains 0.65 e), Zn with 3 O has 23% (and gains 0.48 e)", "closest_of_those_metals": "Ga–Zn at 2.37 Å, against 3.38 in the perfect film"}, "from_the_chosen_site_Å": 1.58, "film's_change": {"furthest_move": "O by 1.26 Å", "move_over_0.5_Å": "2 O, 2 Zn and 1 Ga", "bonds_broken": "2 Zn–O", "bonds_made": "1 Ga–O and 2 Zn–O"}, "atoms_within_3.5_Å_xyz": "F 0.00 0.00 0.00; Ga 1.04 1.02 -1.46; Ga 1.42 -1.71 -0.08; Ga -0.61 1.99 0.95; O 2.22 -0.31 -1.15; O -0.33 2.36 -1.00; O 0.05 -2.35 -1.14; O -2.27 1.24 0.89; Ga -2.84 -0.28 0.01; O -0.04 0.47 -2.87; O 2.24 -1.19 1.53; Zn -1.05 -1.39 -2.40; O -2.30 -1.71 0.97; O -2.54 -0.19 -1.79; Zn -1.58 1.52 -2.21; Zn 1.45 1.94 2.13; Ga -1.23 -3.00 0.11; O 0.29 -3.21 1.20", "its_own_atoms'_wavenumbers_cm⁻¹": [319, 279, 194], "trapped_electrons'_Kohn–Sham_level_from_the_conduction_edge_eV": {"r²SCAN": -0.55, "HSE06": -1.24, "DD-PBE0": -2.33, "HISS": -1.79, "HSE06, relaxed": -1.29}, "formation_energy_eV": {"r²SCAN": 0.89, "HSE06": 0.78, "DD-PBE0": 0.32, "HISS": 0.66, "HSE06, relaxed": 0.75}, "of_which_the_images'_correction_in_r²SCAN_eV": 0.13, "to_add_for_a_free_energy_eV": {"against": "1 bar of F₂ and 0.2 bar of O₂", "100 °C": -0.08}}], "between_the_charges'_forms_in_r²SCAN_Å": {"+1 and −1": 1.8}, "levels_from_the_conduction_edge_eV": {"(+1/−1)": {"r²SCAN": 0.59, "HSE06": 0.36, "DD-PBE0": -0.11, "HISS": 0.13, "HSE06, relaxed": 0.34}}, "stablest_of_these_charges_at_the_conduction_edge,_before_any_hop": {"r²SCAN": "+1", "HSE06": "+1", "DD-PBE0": "−1", "HISS": "+1", "HSE06, relaxed": "+1"}, "those_methods_agree_on_it": false, "formation_energy_of_this_site's_bare_vacancy,_before_any_settling_elsewhere,_by_charge_eV": {"+2": {"r²SCAN": 4.21, "HSE06": 4.58, "DD-PBE0": 5.71, "HISS": 5.63, "HSE06, relaxed": 4.6}, "0": {"r²SCAN": 3.55, "HSE06": 3.42, "DD-PBE0": 3.54, "HISS": 3.86, "HSE06, relaxed": 3.42}}, "energy_of_filling_it_from_½F₂,_with_electrons_at_the_conduction_edge_eV": {"from charge 0 to +1": {"r²SCAN": -3.84, "HSE06": -3.37, "DD-PBE0": -2.99, "HISS": -3.45, "HSE06, relaxed": -3.35}, "from charge +2 to +1": {"r²SCAN": -4.5, "HSE06": -4.53, "DD-PBE0": -5.16, "HISS": -5.23, "HSE06, relaxed": -4.53}}, "if_it_parts_into_that_vacancy_and_a_distant_ion": {"added_ions_compared_in_this_cell": 2, "formation_energy_of_the_lowest_at_−1_eV": {"r²SCAN": -3.42, "HSE06": -3.44, "DD-PBE0": -4.06, "HISS": -4.12, "HSE06, relaxed": -3.45}, "its_sum_with_the_neutral_vacancy's_eV": {"r²SCAN": 0.13, "HSE06": -0.02, "DD-PBE0": -0.52, "HISS": -0.26, "HSE06, relaxed": -0.03}, "that_sum_over_the_searched_form_at_−1_eV": {"r²SCAN": -0.76, "HSE06": -0.79, "DD-PBE0": -0.84, "HISS": -0.93, "HSE06, relaxed": -0.79}, "level_(+1/−1)_with_that_sum,_from_the_conduction_edge_eV": {"r²SCAN": 0.21, "HSE06": -0.03, "DD-PBE0": -0.54, "HISS": -0.34, "HSE06, relaxed": -0.05}}, "repeats": [{"method": "r²SCAN in VASP 6.6.1, with its usual PAW potentials (In_d, Ga_d, Zn, O and F), at 600 eV and at the same k-point and structures. Where a filled level lies within 0.5 eV of the conduction edge, the lower of a singlet and a triplet is taken. A charged cell's PBEsol start warns of BRMIX, as it begins from neutral atoms. The gases, the alignment, the gap and the edge are VASP's own, the last two from a run at Γ alone.", "cell's_gap_eV": 1.28, "formation_energy_by_charge_eV": {"+1": -0.21, "−1": 0.85}, "level_(+1/−1)_from_the_conduction_edge_eV": 0.53}], "notes": ["In r²SCAN, HSE06, HISS and relaxed HSE06 it's a shallow donor here, unless the ion can leave its site behind, and this form at −1 is at most metastable."], "note_on_the_runs": "A run of rough relaxations has up to four, with the time of all and the steps of the longest.", "run_times": ["rough r²SCAN relaxations of a search, in our DFT code, 37 runs (162 atoms): 56 to 3,261 s each on 4 vCPUs (AMD EPYC, Intel Xeon).", "relaxations with a learned potential, and not DFT (162 atoms): 7 s on one shared H100.", "r²SCAN relaxation and single point, in our DFT code, 5 runs (162 atoms): 186 to 438 s each on 8 vCPUs (AMD EPYC, Intel Xeon).", "single points in HSE06, DD-PBE0, HISS, with the search for lower states, in our DFT code, 3 runs (162 atoms): 40 to 48 s each on one H100.", "HSE06 relaxation and single point, in our DFT code, 3 runs (162 atoms): 21 to 35 s each on one H100.", "r²SCAN force constants by finite differences, in our DFT code, 3 runs (162 atoms): 182 to 241 s each on 8 vCPUs (AMD EPYC).", "the molecule F₂ in each method, with its modes, in our DFT code (2 atoms): 326 s on 8 vCPUs (Intel Xeon).", "the molecule O₂ in each method, in our DFT code (2 atoms): 79 s on one H200.", "single points in r²SCAN, HSE06, DD-PBE0, HISS, with the search for lower states, in our DFT code (162 atoms): 129 s on one H100.", "single points in HSE06, with the search for lower states, in our DFT code (162 atoms): 43 s on one H100."]}